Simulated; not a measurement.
{"formula": "CaIn4", "space_group": "C2/m", "property": "relaxed structure and formation energy", "method": {"name": "r²SCAN", "program": "dft", "known_error": "On alloys and other crystals with few anions or none in our tests, it missed measured formation enthalpies by 0.05 eV per atom and volumes by 1.5% on average. Its competing phases and elements may have used any of our builds. Put on one zero, their energies agreed within 0.13 meV per atom in nine of ten, but about one magnetic run in fifty ended in another state."}, "notes": ["The hull is built from a list of measured and predicted phases of these elements, in the same method. Most of those were relaxed by a learned potential and then loosely by DFT, which in a few left the potential's cell as it was.", "The states at the Fermi level are averaged over about 0.1 eV.", "A label such as In1 counts that element's sites, in the structure's order.", "The formation energy is relative to fcc Ca and tetragonal In."], "caution": "Some of these results are doubtful; see the notes after them.", "values": {"formation_energy_eV_per_atom": -0.349, "energy_above_hull_meV_per_atom": 15, "cohesive_energy_eV_per_atom": 2.68, "band_gap_eV": 0.0, "states_at_fermi_level_per_eV_per_atom": 0.27, "unenhanced_sommerfeld_coefficient_mJ_per_K2_per_mol_of_atoms": 0.65, "density_g_per_cm3": 6.02, "volume_Å3_per_atom": 27.56, "magnetic_order": "none", "dimensions_of_bonding": 3, "is_polar": false, "nearest_neighbours_Å": {"In–In": 2.82, "Ca–In": 3.34}, "neighbours": {"Ca": "13 In at 3.34 to 3.91 Å and 1 Ca at 4.06 Å", "In1": "6 In (4 at 2.91 to 3.13 and 2 at 3.55 Å) and 4 Ca (1 at 3.49, 2 at 3.51 and 1 at 3.91 Å)", "In2": "6 In at 2.96 to 3.25 Å and 3 Ca (1 at 3.34 and 2 at 3.58 Å)", "In3": "5 In (4 at 2.91 and 1 at 3.13 Å) and 4 Ca (2 at 3.42 and 2 at 3.48 Å)", "In4": "5 In at 2.82 to 3.11 Å and 2 Ca at 3.47 Å"}, "lowest_mixture_of_other_formulas": [{"formula": "CaIn2", "space_group": "P6_3/mmc", "share_of_atoms": 0.6, "formation_energy_eV_per_atom": -0.594, "structure_is_from": "the Materials Project"}, {"formula": "In", "space_group": "Cmce", "share_of_atoms": 0.4, "formation_energy_eV_per_atom": -0.019, "lies_below_the_elements_reference": true, "structure_is_by_analogy": true}], "energy_above_that_mixture_meV_per_atom": 15}, "structure": {"cell": {"a": 12.829, "b": 4.753, "c": 9.672, "beta": 110.8}, "sites": [["Ca", "4i", 0.1331, 0, 0.1921], ["In", "4i", 0.1835, 0, 0.8603], ["In", "4i", 0.1886, 0, 0.5571], ["In", "4i", 0.4285, 0, 0.0877], ["In", "4i", 0.4401, 0, 0.5972]], "relaxed_in": "r²SCAN", "before_relaxation": {"source": "a calculated one, made by putting other elements into a structure from the Materials Project or the Crystallography Open Database and relaxing it with the learned potential PET-OMat", "space_group": "C2/m", "cell": {"a": 12.223, "b": 4.909, "c": 10.069, "beta": 112.06}, "sites": [["Ca", "4i", 0.1483, 0, 0.1968], ["In", "4i", 0.1607, 0, 0.8346], ["In", "4i", 0.1747, 0, 0.5445], ["In", "4i", 0.4135, 0, 0.064], ["In", "4i", 0.4561, 0, 0.6181]]}}, "notes_on_the_results": {"notes": ["DFT reaches this structure both by itself and after a learned potential has taken the relaxation's first steps. No distortion of lower symmetry was looked for, except any that an order of spins or orbitals brings, so the crystal may be unstable against one.", "Learned potentials relaxed some other structures of this formula and put them higher, and DFT didn't calculate them, so one may still be lower.", "No moments survive from a start with parallel spins.", "Its electrons could fill whole bands, but these overlap the next by at least 1.11 eV."]}, "run_times": {"relaxation_and_ground_state": ["The learned potential PET-MAD, first guess at the structure, which DFT may not use (10 atoms): 12 s on 4 vCPUs (Intel Xeon).", "r²SCAN single point, 5 runs (10 atoms): from 7 s (30 k-points, spin-polarised) to 48 s (384 k-points) on 4 vCPUs, summing to 1.8 min.", "r²SCAN relaxation, 2 runs (10 atoms, 6 steps): 22 s (64 k-points) and 52 s (144 k-points) on 4 vCPUs (Intel Xeon).", "r²SCAN relaxation (10 atoms, 384 k-points, 6 steps): 64 s on 16 vCPUs (Intel Xeon).", "r²SCAN single point with band energies (10 atoms, 180 k-points, bands at 229 k-points): 3 s on one H100 GPU.", "Together these used 30 vCPU-minutes and 3 s of an H100."]}}